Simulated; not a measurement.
{"formula": "Ca8RhAu2", "space_group": "C2/m", "property": "Bader charges", "method": {"name": "r²SCAN, with Bader's analysis of an all-electron density by linearised augmented plane waves (LAPW), on the structure that was relaxed by PAW", "program": "The DFT code, after a first analysis in the DFT code", "known_error": "LAPW is used since a first analysis by PAW showed a very flat density between the atoms. There a small change of the density can create, remove or multiply the electrons outside the atoms, and the DFT code warns that even a small error or strain can change an atom's charge by over 1 e. We give no figure for LAPW's own error, and these values are for one functional, one volume and one k-mesh, and for its default basis. A larger basis can still change or remove a faint maximum."}, "notes": ["Sites are numbered by element in the order of the structure's list, and are given only where an element's atoms differ by 0.05 e or more.", "A Bader charge is not an oxidation state: in a salt it's usually smaller, and in an alloy it also counts how the atoms share the space.", "Our own script averages the atoms' charges, and gives any maximum of the density on a bond between two like atoms of a non-metal or metalloid to those atoms.", "Electrons between the atoms, as in an electride, count as an atom's unless the density has a maximum there.", "The values leave out spin–orbit coupling."], "values": {"mean_charges_e": {"Ca": 1.0, "Rh": -2.85, "Au": -2.59}, "charges_of_unlike_sites_e": {"Ca1": 0.77, "Ca2": 1.15, "Ca3": 1.14, "Ca4": 0.95}, "mean_basin_volumes_Å3": {"Ca": 24.1, "Rh": 53.6, "Au": 57.2}}, "structure": {"cell": {"a": 22.169, "b": 4.215, "c": 7.722, "beta": 92.93}, "sites": [["Ca", "4i", 0.104, 0, 0.5239], ["Ca", "4i", 0.1245, 0, 0.0296], ["Ca", "4i", 0.2637, 0, 0.3008], ["Ca", "4i", 0.4931, 0, 0.7705], ["Rh", "2a", 0, 0, 0], ["Au", "4i", 0.336, 0, 0.6793]], "relaxed_in": "r²SCAN", "starting_structure": "a calculated one from the Alexandria database"}, "ground_state": {"method": "r²SCAN", "program": "dft", "energy_above_hull_meV_per_atom": 59, "magnetic_order": "none"}, "notes_on_the_results": {"notes": ["LAPW finds no maxima of the density that belong to no atom, but a small change of the density could create some.", "A run by PAW on the same build, with a cutoff of 700 eV, has no electrons outside the atoms, and the same charges within 0.01 e."]}, "run_times": {"this_property": ["r²SCAN single point with Bader charges (11 atoms, 288 k-points): 29 s on 16 vCPUs (Intel Xeon).", "r²SCAN all-electron LAPW single point with Bader charges (11 atoms, 288 k-points): 2.8 min on 4 vCPUs (Intel Xeon).", "r²SCAN single point with Bader charges (11 atoms, 288 k-points, 700 eV cutoff): 1.9 min on 4 vCPUs (Intel Xeon).", "Together these used 26 vCPU-minutes."]}}